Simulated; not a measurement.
{"formula": "Rb2Sr(CO3)2", "space_group": "R-3m", "property": "band gap", "method": {"name": "HSE06, without phonons or spin–orbit coupling, but for the values that name the coupling", "program": "dft", "known_error": "In our tests on crystals other than halides to which it gave 4 to 6 eV, HSE06 missed 14 measured band gaps by 0.4 eV on average, nearly always too narrow, and 28 edges of absorption by as much, either way."}, "values": {"band_gap_eV": 5.95, "gap_type": "direct", "valence_top_at": "Γ", "conduction_bottom_at": "Γ", "least_direct_gap_eV": 5.95, "band_gap_with_spin_orbit_eV": 5.95}, "structure": {"cell": {"a": 5.603, "c": 19.216}, "sites": [["Rb", "6c", 0, 0, 0.2073], ["Sr", "3a", 0, 0, 0], ["C", "6c", 0, 0, 0.4131], ["O", "18h", 0.1329, 0.8671, 0.5867]], "relaxed_in": "r²SCAN", "starting_structure": "a calculated one, made by putting other elements into a structure from the Materials Project or the Crystallography Open Database and relaxing it with the learned potential PET-OMat"}, "ground_state": {"method": "r²SCAN", "program": "dft", "energy_above_hull_meV_per_atom": 5, "band_gap_eV": 4.77, "magnetic_order": "none"}, "notes_on_the_results": {"notes": ["Spin–orbit coupling doesn't change the gap in r²SCAN on this structure, and so is taken not to change HSE06's."]}, "run_times": {"this_property": ["HSE06 single point with band energies (11 atoms, 36 k-points, bands at 2 k-points): 12 s on 16 vCPUs (Intel Xeon).", "r²SCAN+SOC single point with band energies (11 atoms, 4×4×4 k-mesh, with a search for the band edges over many further k-points): 10 s on 16 vCPUs (Intel Xeon).", "Together these used 5.9 vCPU-minutes.", "Of these, the runs added for a study of the band edges with spin–orbit coupling (methods run: r²SCAN+SOC) used 2.7 vCPU-minutes.", "A calculation may also rest on runs that weren't added for it."]}}